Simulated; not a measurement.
{"formula": "K3Ni2F7", "space_group": "I4/mmm", "property": "altermagnetism and spin splitting", "method": {"name": "r²SCAN+U (U = 2.4 eV on Ni)", "program": "dft", "known_error": "Its classing of a given order agreed with a second analysis for all 137 antiferromagnets in our tests, so it is as sure as the calculated order and structure."}, "notes": ["The remaining notes are on the crystal's structure and ground state.", "In our tests on five chlorides and bromides, the gap in r²SCAN with a U was up to 1.5 eV too narrow. We have tested no fluoride, whose gap may be several eV too narrow.", "r²SCAN+U can choose the wrong magnetic order, or give one to a crystal that really has none."], "values": {"is_altermagnet": false, "largest_spin_moment_within_a_sphere_μB": 1.73}, "structure": {"cell": {"a": 4.015, "c": 21.018}, "sites": [["K", "2a", 0, 0, 0], ["K", "4e", 0, 0, 0.1845], ["Ni", "4e", 0, 0, 0.4038], ["F", "2b", 0, 0, 0.5], ["F", "4e", 0, 0, 0.3089], ["F", "8g", 0, 0.5, 0.095]], "relaxed_in": "r²SCAN+U (U = 2.4 eV on Ni)", "starting_structure": "a calculated one from the Materials Project"}, "ground_state": {"method": "r²SCAN+U", "program": "dft", "energy_above_hull_meV_per_atom": 0, "magnetic_order": "antiferromagnetic"}, "notes_on_the_results": {"notes": ["In the calculated order, spins are opposed in all of the Ni–Ni pairs at 4.02 Å and in all at 4.04 Å. The real crystal's pattern can be another.", "It isn't an altermagnet, since a translation takes one spin's atoms to the other's, which makes the two spins' bands the same at every k-point. None of the orders that were searched is one."]}}